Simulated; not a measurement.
{"material": "amorphous Ni₅₁Ta₂₄Zr₁₄P₁₁", "nominal_atomic_percent": {"Ni": 51.0, "P": 11.0, "Ta": 24.0, "Zr": 14.0}, "how_its_cells_were_made": "The learned potential PET-MAD-S 1.6 cooled 6 melts of about 100 atoms (starting temperature 2300 to 2700 K) at 26 to 30 K/ps, with its pressure corrected to DFT's, to 45% of their starting temperature, and then to 300 K in a few ps. VASP, in r²SCAN at one k-point, without spin, then relaxed each glass's atoms and volume at 0 K. So fast a quench leaves more disorder than a real glass has, and the composition may really crystallise or unmix.", "cells": 6, "density": {"method": "The volume that VASP's r²SCAN gave after the learned potential's quench.", "known_error": "Against 31 measured amorphous metals it was 3% high on average, and its root-mean-square error in a change was 9%.", "g_per_cm3": 10.5}, "resistivity": {"method": "Calculated by the Kubo–Greenwood formula, in r²SCAN without spin, by our plane-wave PAW DFT code, at 500 eV on a shifted 3×3×3 mesh. The formula's delta function is broadened to a half-width of 0.1 eV at 1/e of its height. The cells' conductivities are averaged over the axes and then over the cells. The structure is VASP's relaxed one, with no thermal motion, so the temperature enters only by the Fermi function. Spin–orbit coupling, localisation beyond the cell, and a real sample's impurities, voids and surfaces are left out.", "known_error": "It narrowly missed our bar on 93 measured amorphous metals with under 40% of Mn, Fe and Co. It was about 10% low on average, and the root-mean-square error of the logarithm was 26% (32% among films), against 53% for one constant. By a split made afterwards, the 71 that are based on transition metals give 21% against 28%, with 83% of clearly different pairs in the right order, where our bar is 85%. All ten that measure over 300 µΩ cm came out at 0.4 to 0.7 of that. Only one of the 93 held nitrogen, and none was a boride or phosphide of an early transition metal.", "numerical_tests": "In tests on other cells, a 4×4×4 mesh moved seven resistivities by −2 to +7%. In PBEsol, 200 atoms moved three glasses' by about 1%, and raised a better conductor's by 19%. Our own sum on VASP's matrix elements agreed within 3% in three cells, in r²SCAN and PBEsol.", "cautions": ["Some of these results are doubtful; see the notes after them."], "at_300_k_microohm_cm": 193.0, "its_standard_error_over_the_cells": 3.0, "by_cell_microohm_cm": {"1": 204.0, "2": 191.0, "3": 182.0, "4": 190.0, "5": 199.0, "6": 194.0}, "at_other_broadenings_microohm_cm": {"0.05 eV": 194.0, "0.2 eV": 186.0, "0.4 eV": 179.0}, "notes_on_the_results": {"cautions": ["In cells 1 and 4, the program found no broadening at which the conductivity is level at 300 K.", "Among the checked alloys that were calculated at 100 to 200 µΩ cm, one constant did as well as this method (22%), so a small difference from another such alloy may not be real."]}}, "thermal_conductivity": {"method": "The electrons' part is from the same Kubo–Greenwood sums, in r²SCAN without spin, by our plane-wave PAW DFT code. The vibrations' part is by the harmonic theory of Allen and Feldman, in r²SCAN without spin, by our plane-wave PAW DFT code. That relaxed the atoms of cells 1 and 2 again, and found the force constants by perturbation theory, at 500 eV and Γ with the levels smeared by 0.2 eV. They were interpolated to 4×4×4 wavevectors, and the theory's delta function was given a standard deviation of 0.55 to 0.56 meV. The structure is frozen at every temperature. Anharmonicity and the long free paths of sound waves are left out.", "known_error": "It failed our check on 17 totals from laboratories, with a root-mean-square error of the logarithm of 44%, against 42% for a guess from one resistivity for all. Without one paper's three Fe–Sn films, whose values are indirect, those are 27 and 39%. By a split made afterwards, the seven non-magnetic ones, all bulk glasses of Zr or Pd, give 9 and 15%, but are too few to judge by. The electrons' part has the resistivity's error. In five non-magnetic glasses the vibrations' part was 0.4 to 0.8 of what the measured total leaves after the Wiedemann–Franz law. Only room temperature was compared.", "total_at_300_k_w_per_m_k": 4.38, "electrons_part_at_300_k_w_per_m_k": 3.84, "their_lorenz_number_v2_per_k2": 2.47e-08, "vibrations_part_at_300_k_w_per_m_k": 0.54, "total_by_temperature_w_per_m_k": {"100 K": 1.69, "150 K": 2.39, "200 K": 3.06, "250 K": 3.72, "300 K": 4.38, "400 K": 5.71, "500 K": 7.04, "600 K": 8.39}}, "thermopower": {"method": "The same Kubo–Greenwood sums, in r²SCAN without spin, by our plane-wave PAW DFT code.", "known_error": "It isn't converged in the mesh or the broadening, and halving or doubling that flipped its sign in about a third of 270 alloys. In three papers' nine glasses, eight of them based on Ca or Ga, its sign was right, and its root-mean-square error was 4 µV/K, against 6 for guessing zero. It didn't follow their changes with composition.", "at_300_k_microvolt_per_k": 2.4, "its_standard_error_over_the_cells": 0.7, "at_other_broadenings_microvolt_per_k": {"0.05 eV": 3.4, "0.2 eV": 0.7}}, "density_of_states": {"method": "Our sums over the same levels, in r²SCAN without spin, by our plane-wave PAW DFT code, each broadened by exp(−x²/s²) with s = 0.15 eV, and counting both spins.", "known_error": "It wasn't checked against measurements. A measured Sommerfeld coefficient is larger than the bare one, by the electrons' coupling to vibrations and spins.", "at_the_fermi_level_per_ev_and_atom": 0.69, "bare_sommerfeld_coefficient_mj_per_k2_and_mole_of_atoms": 1.6, "by_depth_below_the_fermi_level_per_ev_and_atom": {"0.5 eV": 0.83, "1 eV": 1.17, "1.5 eV": 1.69, "2 eV": 1.81, "2.5 eV": 1.85, "3 eV": 1.82, "3.5 eV": 1.39, "4 eV": 0.95, "4.5 eV": 0.61, "5 eV": 0.44, "5.5 eV": 0.38, "6 eV": 0.32, "6.5 eV": 0.28, "7 eV": 0.23, "7.5 eV": 0.16, "8 eV": 0.07}}, "thermodynamics": {"method": "Our harmonic sums over the modes of cells 1 and 2, in r²SCAN without spin, by our plane-wave PAW DFT code, at constant volume and with no part for electrons or spins.", "known_error": "They weren't checked against measurements. They leave out anharmonicity, expansion, the glass transition and the configurational entropy.", "heat_capacity_j_per_g_k": {"100 K": 0.168, "150 K": 0.215, "200 K": 0.238, "250 K": 0.251, "300 K": 0.259, "400 K": 0.267, "500 K": 0.271, "600 K": 0.273}, "vibrational_entropy_at_300_k_j_per_k_and_mole_of_atoms": 32.8, "zero_point_energy_mev_per_atom": 33.4}, "run_times": ["r²SCAN ground state and Kubo–Greenwood sums in our DFT code, 6 runs (98 to 102 atoms): 272 to 362 s each on 16 vCPUs (AMD EPYC).", "r²SCAN relaxation, perturbation theory and Allen–Feldman sums in our DFT code, 2 runs (98 to 102 atoms): 738 to 878 s each on 16 vCPUs (AMD EPYC)."]}